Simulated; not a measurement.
{"what": "Modifying a surface, as before an etch: O replaced by 2 F, on a rearranged form of fluorinated α-Al₂O₃(1-102), with terminal F and bridging F", "coverage": "1 exchange in the cell, which is 0.8 per nm², or 1/5 for each (1×1) cell of the unreconstructed face", "series": "The coverage changes, through 1, 2, 3, 4 and 6 in the cell.", "method": "Plane-wave PAW DFT in our DFT code, with a smooth cutoff centred on 570 eV, a Γ-centred 2×2 mesh, a dipole correction, and Gaussian smearing of 0.02 eV, extrapolated to zero. Slabs and gases were relaxed in r²SCAN+rVV10. RPBE, rev-vdW-DF2 and HSE06 are single points on the r²SCAN+rVV10 structures and lattice, and of those only rev-vdW-DF2 has dispersion. The cell keeps the untreated lattice, so a modified layer can be strained. Energies have no zero-point, thermal or spin–orbit terms, and none is a barrier. Each slab's energy had a search for lower electronic states, spin-polarised ones included (a lighter one in HSE06). Each gas is the lowest of a few shapes, in each functional's own lowest spin, which needn't be the measured ground state.", "starting_surface": "Al₆₀F₄₀O₇₀, over 121.7 Å². The slab was cut from the bulk crystal, with 3 layers of five planes, of which the lowest is held. Some of the top layer's O were each exchanged for two F, at places that were sought with the learned potential PET-MAD and ranked in r²SCAN+rVV10. Its back has the same ending, which is held too. All that, and any count in its name, describes the surface as it was first made. A further search with nothing added, on learned potentials and then in DFT, found a rearranged form, which is the start here. Its energy against the first, in eV a cell, is -1.62 in r²SCAN+rVV10, -2.88 in RPBE and -1.61 in rev-vdW-DF2. Back bonds broken: 20 Al–O and 15 Al–F. New ones: none. Atoms other than H, N, O, S and halogens that lie over 1.2 Å from the first places that they best match: 5 Al (up to 1.4 Å). A real surface needn't have this form.", "search": "Basin hopping with short anneals, on the learned potentials PET-MAD-XS and PET-MAD-S (1.6), which have no spin, tried 4,480 structures, with the added atoms on the surface, in its bonds and beneath it. The lowest from a search that began on the surface as it was first made was a start and a candidate too. The lowest structures at a neighbouring coverage (after a further search) were also tried here, first on a learned potential. The structure shown was missed by this coverage's own search, and found by a further search from a neighbouring coverage's lowest. The surface's own atoms could move, but none was added or lost beyond the exchange, which fixes only the net composition. A structure didn't count if a molecule had come off, if two like added atoms had bonded, if one lay among the held atoms, or if it stood over 6 Å above the starting top. DFT calculated 22 of them and relaxed 6, with PET-MAD-S choosing the optimiser's steps. The lowest in this cell needn't be the real surface's form, nor one that it can reach.", "known_errors": "This surface's values haven't been checked against measurements. On elemental metals, r²SCAN+rVV10 overbound 14 measured adatoms by a mean 12% of their bonds (0.41 eV), and RPBE erred by 5%. Against nine measured enthalpies of reactions among main-group gases, the bare electronic energies were off by a mean 2% (0.16 eV) in r²SCAN+rVV10, 8% in RPBE, 5% in rev-vdW-DF2 and 2% in HSE06. Against four of tungsten's fluorides, which also lack spin–orbit coupling, r²SCAN+rVV10 overbound by a mean 7% (0.9 eV). Removal energies haven't been checked against measurements, and aren't etch rates. They can jump by several eV between coverages, with how well the hole heals. Of about 1,600 whose remaining atoms another calculation also reached, a fifth were over 10% lower with the rest in its lowest known form. RPBE's removal energies can be far below the others'. In one test each on Si, TiN and HfO₂, relaxing the slabs in RPBE at its own volume raised them by 1, 5 and 19% (up to 0.65 eV), which closed under a fifth of that difference. A second search, twice as hard and from another seed, ended over 0.05 eV a cell above or below the first in 3 of 78 plain overlayers, and in 33 of 76 rebuilt layers. Those 33 differed by a median 3% of the mean reaction energy (0.04 eV), and four by over 10%. On the same structures and one k-point, VASP differed from our DFT code by a mean 0.7% in both 173 reaction energies (0.01 eV) and 100 removal energies (0.03 eV). Lower structures can still have been missed. A rebuilt layer's shift of levels depends on the structure that its search ended in, which all the methods share. In 76 such layers a second search moved it by a mean 22% (0.24 eV) in r²SCAN+rVV10, and by up to 2 eV, with a change of sign. It moved 78 plain overlayers' shifts by a mean 4%, and seven of those by 0.05 to 0.5 eV. ", "lowest_structure_in_r²SCAN+rVV10": "Back bonds broken in the cell, besides those of the atoms that were exchanged: 14 (10 of them to the starting surface's bridging OH, NHₓ or F). Added atoms that lie beneath a neighbour: 0. Atoms other than H, N, O, S and halogens that lie over 1.2 Å from the starting places that they best match: 9 Al (up to 5.1 Å; 1 lifted by over 1.5 Å, and at most 1.9). With so many moved, another matching of the atoms could give far fewer broken and new bonds. New bonds among the surface's own atoms: 18 Al–O and 10 Al–F.", "reaction_energies_eV (negative is downhill)": [{"reaction": "O(surface) + 2 HF(g) → 2 F(surface) + H₂O(g)", "mean_from_the_starting_surface": {"r²SCAN+rVV10": -1.85, "RPBE": -0.66, "rev-vdW-DF2": -1.57, "HSE06": -1.19}, "methods_on_its_sign": "they agree"}, {"reaction": "O(surface) + F₂(g) → 2 F(surface) + 1/2 O₂(g)", "mean_from_the_starting_surface": {"r²SCAN+rVV10": -4.99, "RPBE": -3.7, "rev-vdW-DF2": -4.57, "HSE06": -4.39}, "methods_on_its_sign": "they agree"}], "taking_off_an_atom": {"about": "The energy to take one atom of the surface into the gas, alone or with ligands from within 5 Å. PET-MAD-S ranked up to 12 unlike atoms that have enough within that reach, mostly with only their own and the nearest others, and DFT relaxed what the easiest of those left behind. That had no further search, so each value is an upper bound on its reaction's energy in this cell. A lone atom was taken from a modified site. Bonds and moves are net changes, since a like atom can drop into the hole. Only these products were tried.", "from_this_surface": [{"leaves_as": "AlF₃(g)", "its_unpaired_electrons_in_r²SCAN+rVV10": 0, "energy_eV": {"r²SCAN+rVV10": 3.22, "RPBE": 2.16, "rev-vdW-DF2": 2.82, "HSE06": 2.72}, "methods_on_the_sign": "they agree", "bonds_cut": {"Al–F": 2}, "its_ligands": "It had 3 of its 3 ligands already.", "atoms_tried": 8, "largest_move_of_the_rest_Å": 0.18}]}, "the_modified_layer": {"about": "All in r²SCAN+rVV10, as means over each group. For the surface's own atoms, two numbers are the values before and after the modification. Bonds are judged by distance. A back bond joins two of the starting surface's atoms, other than H and terminal groups, and counts as broken once it's 25% longer or another atom has gone into it. ICOHP (more negative for a stronger covalent bond, and not a bond energy) and the bond order ICOBI come from our DFT code's own, still provisional projection, and compare only between bonds of the same elements. Bader's charges are left out where their basins are in doubt. Löwdin's depend on the projection, and show only trends. The starting surface already has atoms like the added ones, so which count as added, here and in the structure, goes only by matching their places, and differs from the net change. That also counts any contact that has only slipped across our limit for a bond, with hardly a move.", "added_atoms": [{"atoms": "2 F, bonded to 2 Al", "height_over_those_Å": 0.58, "Bader_charge_e": -0.9, "Löwdin_charge_e": -0.46, "F–Al": {"length_Å": 1.833, "range_Å": [1.79, 1.87], "ICOHP_eV": -5.25, "ICOBI": 0.37}}], "net_change_in_the_count_of_F_atoms, by_their_bonds_to_atoms_other_than_H": {"F with 2": -3, "F with 3": 5}, "lowest_and_highest_added_atom_over_the_starting_top_Å": [-2.82, -2.79], "mean_distance_to_the_nearest_like_added_atom_Å": {"F": 2.61}, "the_surface's_atoms": [{"atoms": "2 Al, bonded to 1 F of the added atoms", "rise_Å": 0.01, "Bader_charge_e": [2.6, 2.62], "change_of_Löwdin_charge_e": -0.01, "back_bonds_an_atom": {"before": 5.0, "kept": 4.5, "broken": 0.5, "new": {"O": 0.5}}, "kept_back_bonds": {"to": "F, O", "length_Å": [1.877, 1.907], "ICOHP_eV": [-5.13, -4.7], "ICOBI": [0.444, 0.389]}}, {"atoms": "1 Al, bonded to 2 F of the added atoms", "rise_Å": 0.2, "Bader_charge_e": [2.59, 2.63], "change_of_Löwdin_charge_e": 0.03, "back_bonds_an_atom": {"before": 4.0, "kept": 3.0, "lost_in_the_exchange": 1.0}, "kept_back_bonds": {"to": "O", "length_Å": [1.771, 1.902], "ICOHP_eV": [-5.99, -4.84], "ICOBI": [0.53, 0.414]}}], "broken_back_bonds_in_the_cell": 14}, "levels_eV": {"about": "The edges are the highest filled and lowest empty levels on the mesh, from the vacuum over the top face. The whole slab's are often states of its untreated back, so the upper half's take only levels with a third or more of their weight above about the starting slab's middle, and can jump by 1 eV or more as a level crosses that share. They are a thin slab's, which may be surface states, and aren't the bulk's ionisation energy or electron affinity.", "edges": {"r²SCAN+rVV10": {"before": {"whole_slab": [-7.8, -2.03], "upper_half": [-8.48, -2.03]}, "after": {"whole_slab": [-8.72, -3.03], "upper_half": [-9.19, -3.03]}}, "HSE06": {"before": {"whole_slab": [-8.93, -1.86], "upper_half": [-9.41, -1.86]}, "after": {"whole_slab": [-9.86, -2.88], "upper_half": [-10.12, -2.88]}}}, "rise_of_the_vacuum_level_over_the_held_atoms'_potential": {"r²SCAN+rVV10": 0.92, "RPBE": 0.9, "rev-vdW-DF2": 0.89, "HSE06": 0.93}}, "other_structures": {"others_that_r²SCAN+rVV10_relaxed_to_within_0.01_to_0.2_eV_a_cell": 0, "some_with_other_sites_or_bonds (which needn't be the next lowest)": [{"r²SCAN+rVV10_energy_above_this_one_eV_a_cell": 0.96, "added_atoms": "1 F bonded to 1 Al; 1 F bonded to 2 Al. Broken bonds of the surface's own: 10. New ones: 23."}, {"r²SCAN+rVV10_energy_above_this_one_eV_a_cell": 1.66, "added_atoms": "1 F bonded to 1 Al; 1 F bonded to 3 Al. Broken bonds of the surface's own: 0."}]}, "structure": {"about": "Relaxed in r²SCAN+rVV10, in Cartesian Å, and without its 90 deepest atoms.", "cell": [[10.798, 0.0, 0.0], [0.674, 11.272, 0.0], [0.0, 0.0, 31.0]], "added": ["F 6.47 3.81 11.34", "F 7.10 6.33 11.31"], "others": ["F 8.74 1.21 15.79", "F 0.61 6.13 15.75", "F 3.49 6.02 15.64", "Al 2.03 6.13 14.94", "F 6.75 1.95 14.20", "Al 8.75 1.15 14.16", "F 9.83 2.72 13.83", "F 8.72 10.72 13.82", "F 2.01 7.48 13.81", "F 4.33 9.41 13.78", "F 1.94 4.78 13.78", "F 4.00 1.00 13.71", "F 10.27 0.29 13.68", "Al 5.60 1.41 13.09", "F 2.35 11.13 12.49", "F 2.16 2.37 12.47", "F 11.28 9.21 12.45", "F 6.52 8.72 12.44", "F 4.52 7.06 12.44", "F 4.03 4.17 12.43", "F 10.90 6.56 12.42", "F 8.33 1.75 12.41", "F 8.68 4.49 12.40", "O 6.88 11.27 12.35", "Al 4.68 8.87 12.25", "Al 8.15 10.06 12.20", "Al 9.84 3.18 12.11", "Al 1.52 7.68 12.09", "Al 2.32 4.42 12.06", "Al 3.19 0.91 12.06", "Al 11.36 11.16 12.02", "O 4.70 1.88 11.56", "O 8.78 8.50 11.54", "O 0.53 4.09 11.54", "O 2.93 8.64 11.47", "O 10.64 1.61 11.45", "O 2.29 6.10 11.44", "O 4.57 10.60 11.40", "O 9.64 10.86 11.39", "Al 4.70 3.61 10.75", "Al 7.91 4.77 10.75", "Al 7.12 8.03 10.73", "Al 3.87 6.81 10.72", "Al 11.05 5.81 10.72", "Al 10.21 9.09 10.66", "Al 5.54 0.12 10.64", "Al 1.26 2.40 10.61", "Al 2.87 10.20 10.58", "Al 8.62 1.25 10.58", "O 8.95 3.13 10.38", "O 2.73 3.59 10.38", "O 5.23 8.12 10.37", "O 0.59 7.71 10.36", "O 1.05 10.39 10.36", "O 2.34 0.93 10.35", "O 7.20 9.91 10.28", "O 9.36 5.78 10.25", "O 4.75 5.35 10.24", "O 6.92 1.27 10.19", "O 1.08 5.50 9.04", "O 3.13 7.31 9.02", "O 5.25 3.21 9.00", "O 7.72 7.73 9.00", "O 7.28 5.04 8.99", "O 0.65 2.83 8.98", "O 9.46 0.97 8.98", "O 4.83 0.54 8.98", "O 9.72 9.57 8.98", "O 3.53 9.99 8.95", "Al 1.31 7.39 8.66", "Al 4.62 8.50 8.66", "Al 2.17 4.06 8.64", "Al 9.63 2.91 8.63", "Al 5.48 5.14 8.63", "Al 11.21 10.78 8.62", "Al 8.77 6.26 8.62", "Al 7.89 9.65 8.61", "Al 3.04 0.65 8.60", "Al 6.33 1.78 8.59"]}, "beyond_DFT": {"method": "The RPA is exact exchange and the random-phase approximation's correlation on PBEsol's orbitals, in our DFT code, as single points without spin on the r²SCAN+rVV10 structures, and rSE adds renormalised single excitations. The slabs have one shifted k-point, or 2×2 where that needed a large correction, and 10 Å or more of vacuum, and the response a cutoff of 200 eV, with our DFT code's own corrections for the mesh and that cutoff. A 2×2 mesh moved three such energies by at most 2%, and six with large corrections by 1 to 22% (about 0.02 eV at most). 400 eV moved three on Si(100) by about 1%. These values haven't been checked against measurements.", "k_mesh": "1×1", "reaction": "O(surface) + 2 HF(g) → 2 F(surface) + H₂O(g)", "mean_from_the_starting_surface_eV": {"RPA": -1.43, "RPA+rSE": -2.04}}, "run_times": ["r²SCAN+rVV10 relaxation of the starting surface in our DFT code, with other functionals' single points, 2 runs (170 atoms): 555 to 664 s each on 16 vCPUs (AMD EPYC).", "r²SCAN+rVV10 relaxations of a gas in our DFT code, with other functionals' single points, 5 runs (2 to 4 atoms): 85 to 1,851 s each on 8 vCPUs (AMD EPYC).", "relaxations with the treatment undone, on the learned potential PET-MAD-S (1.6): 190 s on 16 vCPUs (AMD EPYC 9755).", "HSE06 single points in our DFT code, from r²SCAN+rVV10's states, 2 runs (170 to 171 atoms): 44 to 70 s each on one H100.", "basin hopping on the learned potentials PET-MAD-XS and PET-MAD-S (1.6), 5 runs (171 atoms): 2,897 to 4,145 s each on 16 vCPUs (AMD EPYC).", "r²SCAN+rVV10 relaxations of a coverage's candidates in our DFT code, with other functionals' single points, 2 runs (171 atoms): 741 to 2,860 s each on 16 vCPUs (AMD EPYC, Intel Xeon).", "relaxations with a learned potential, and not DFT, 2 runs (171 atoms): 2 s each on one shared H100.", "r²SCAN+rVV10 relaxations of the surfaces that products leave behind, in our DFT code, with other functionals' single points (167 atoms): 1,523 s on 16 vCPUs (AMD EPYC).", "the RPA on PBEsol's orbitals, in our DFT code, 3 runs (3 to 171 atoms): 14 to 65 s each on one H100.", "the RPA on PBEsol's orbitals, in our DFT code (2 atoms): 10 s on one H200."]}